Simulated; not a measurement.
{"formula": "K3NaSi4", "space_group": "P2_1/c", "property": "Bader charges", "method": {"name": "r²SCAN, with Bader's analysis of the density", "program": "our DFT code", "known_error": "In our tests on over 100 crystals, our DFT code's and VASP's mean charges of an element differed by 0.01 e in the median, and by about 0.3 e at most, in perchlorates, where our DFT code's match a calculation with all the electrons."}, "notes": ["Sites are numbered by element in the order of the structure's list, and are given only where an element's atoms differ by 0.05 e or more.", "A Bader charge is not an oxidation state: in a salt it's usually smaller, and in an alloy it also counts how the atoms share the space.", "Our own script averages the atoms' charges, and gives any maximum of the density on a bond between two like atoms of a non-metal or metalloid to those atoms.", "The remaining notes are on the crystal's structure and ground state.", "The gap in r²SCAN is typically 20 to 30% too narrow, by our tests."], "structure": {"cell": {"a": 6.713, "b": 13.811, "c": 11.6, "beta": 114.02}, "sites": [["K", "4e", 0.1264, 0.1432, 0.0697], ["K", "4e", 0.2662, 0.5234, 0.2355], ["K", "4e", 0.2851, 0.1131, 0.4749], ["Na", "4e", 0.4327, 0.7162, 0.6284], ["Si", "4e", 0.0756, 0.1929, 0.7681], ["Si", "4e", 0.1529, 0.6289, 0.9366], ["Si", "4e", 0.2199, 0.5847, 0.7549], ["Si", "4e", 0.2895, 0.7499, 0.8384]], "relaxed_in": "r²SCAN", "starting_structure": "a calculated one from the Materials Cloud three-dimensional crystals database, as copied in the data set Massive Atomic Diversity"}, "values": {"mean_charges_e": {"K": 0.76, "Na": 0.8, "Si": -0.77}, "charges_of_unlike_sites_e": {"Si1": -0.77, "Si2": -0.73, "Si3": -0.81, "Si4": -0.79}, "mean_basin_volumes_Å3": {"K": 24.4, "Na": 11.6, "Si": 38.8}}, "ground_state": {"method": "r²SCAN", "program": "our DFT code", "energy_above_hull_meV_per_atom": 0, "magnetic_order": "none"}, "notes_on_the_results": {"notes": ["The basins leave out 2% of the cell, where the density is under 0.001 electrons per bohr³."]}, "run_times": {"this_property": ["Our DFT code, r²SCAN single point with Bader charges (32 atoms, 48 k-points): 23 s on 16 vCPUs (AMD EPYC)."]}}